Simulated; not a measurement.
{"material": "amorphous SiO₂/largely crystalline HfO₂ with an oxide layer of 50% Dy and 50% Ge", "family": "dipole layers between amorphous silica and largely crystalline hafnia", "design": {"dopant": "Ge", "codopant": "Dy", "share": 50}, "added_cations_1e14_per_cm2": {"Dy": 3.63, "Ge": 3.63}, "method": "Learned potentials made this structure. NEP89 quenched the two films, and PET-MAD relaxed them, and then, with every mass set to 25 u, melted the middle of the stack at 5000 K, held it at 3200 K for 4.5 ps, cooled it to 1400 K in 9 ps and then to 100 K, and relaxed it. r²SCAN in our DFT code at 500 eV (PAW, Γ point, dipole correction) then relaxed it for up to 12 steps, towards 0.12 eV/Å. Atoms tagged 0 stayed where the potentials put them, and those tagged 2 moved as one body. The undoped stacks' and crystalline oxides' values were calculated beforehand in our DFT code, with the same PAW files. A threshold shift is the vacuum step of a blank, which is the same stack with a layer of HfO₂, less this stack's. The learned potential is poor for open 4f shells, so it melted Y in place of Dy, and only the DFT relaxation tells the two apart. There Dy is trivalent, with its 4f electrons held in the core, so their levels are left out of the gap.", "check_against_measurements": "This method missed its check: for six elements, differences between mean shifts were 0.32 V off, where 0.25 was allowed and predicting no change gives 0.44. That supports a large change's direction, and not its size. The other quantities are unchecked. Measured with Dy alone, in other stacks: about −0.25 V from a 1 nm cap, of which an unknown share reached the interface (Van Elshocht et al., Journal of Vacuum Science and Technology B 27, 209, 2009). No measured shift was compared for Ge.", "limits": "There is no silicon channel, gate metal or fixed charge, and the layer was put at the interface by hand. The potentials have no explicit long-range electrostatics. PET-MAD's energies favour large dipoles more than r²SCAN's do, so it probably exaggerates differences between layers. The slab's free faces can set its gap. The melt's height is fixed by an assumed volume for each oxide, which the added thickness mostly repeats.", "note": "This is one small glass. Its step scatters from glass to glass by 0.6 to 1.2 V, depending on the layer, so only the mean of many is a prediction. A state's shares are as our DFT code divides it among the atoms, and another division would give other shares.", "caution": "Some of these results are doubtful; see the notes after them.", "zero_of_the_shifts": "The blank only adds HfO₂ to HfO₂, which should shift nothing, yet its vacuum step lies 0.26 ± 0.05 V from that of the stack with no layer, for an unknown cause. So the zero of these shifts is unsure by about that much, and those from the blank were mostly more negative than the measured ones. This layer's mean shift is negative from the blank and positive from the stack with no layer, so the calculation doesn't show which way it moves a threshold.", "threshold_shift_of_all_cells_V": {"mean": -0.188, "standard_error": 0.068, "cells": 127, "mean_from_the_stack_with_no_layer": 0.074}, "r2SCAN": {"vacuum_step_hafnia_less_silica_eV": -1.252, "slab_gap_eV": 3.864, "highest_filled_state_shares": {"O": 0.93, "Si": 0.0, "Hf": 0.04, "Dy": 0.03, "Ge": 0.0}, "lowest_empty_state_shares": {"O": 0.6, "Si": 0.05, "Hf": 0.06, "Dy": 0.06, "Ge": 0.23}, "threshold_shift_V": -0.37, "largest_force_left_eV_per_angstrom": 0.052, "dopants": {"Dy": {"effective_coordination_number": 5.32, "oxygen_bond_angstrom": 2.243, "share_of_its_oxygens_on_Si": 0.22, "share_of_its_oxygens_on_Hf": 0.61}, "Ge": {"effective_coordination_number": 3.86, "oxygen_bond_angstrom": 1.76, "share_of_its_oxygens_on_Si": 0.36, "share_of_its_oxygens_on_Hf": 0.36}}, "Si_O_Si_bridges": 43, "oxygens_on_one_Si": 10, "O_O_bonds": 0}, "structure_from_the_learned_potentials": {"cell_angstrom": [10.5, 10.5, 29.0], "elements": "O Si O Si O O O Si Si Si Si O O O O O O O Si O O O O O O O O Si Si O O O Si Si Si Si O O O O O Si O Si Si O O Si O O O Si Si Si O O Si O O O O O O O O O O Si Si O O Si O O O O Hf O Hf O Hf O O O O O O O Hf O O O O Hf O Hf Hf Hf Hf Hf O O O O O O O O Hf Hf O O O O O O O O Hf Hf O O Hf O Hf O O Hf O Hf O Hf O O Hf O Hf O Hf Hf O Hf O O Dy O O O O O O O Ge Ge O Dy Dy Dy O O O Ge O O Ge O", "tags": "1110001101110111100011001101110100101100111100011110000000010000010000011221121111111212211212212211222212111121112221121222222221121121221211221111111111111111111111", "positions_angstrom": [[9.154, 7.513, 12.141], [2.988, 0.73, 14.449], [6.187, 3.025, 9.18], [8.991, 2.382, 6.304], [5.299, 9.043, 7.203], [9.316, 6.219, 5.218], [10.023, 10.079, 12.273], [7.191, 0.648, 11.516], [4.609, 7.704, 7.786], [1.96, 6.548, 12.453], [5.82, 4.418, 9.978], [2.1, 9.502, 9.815], [9.418, 9.768, 7.566], [2.498, 5.412, 13.558], [7.069, 5.442, 9.708], [4.013, 9.636, 11.553], [4.4, 5.097, 9.444], [3.86, 3.095, 8.092], [1.38, 1.75, 6.663], [6.755, 5.609, 5.211], [3.0, 7.374, 11.548], [4.336, 7.936, 9.39], [10.026, 8.776, 5.217], [5.055, 3.831, 5.952], [5.554, 4.147, 11.515], [7.955, 1.479, 10.312], [8.08, 2.36, 7.658], [3.332, 8.585, 10.507], [0.469, 4.765, 10.353], [1.009, 5.891, 11.345], [10.437, 7.407, 7.416], [7.631, 7.102, 16.863], [5.292, 5.45, 5.884], [2.692, 6.386, 6.235], [2.495, 0.556, 9.299], [8.342, 5.941, 8.844], [9.28, 7.764, 14.72], [9.762, 5.434, 9.498], [0.071, 2.704, 6.577], [8.96, 0.892, 5.6], [1.786, 4.23, 9.547], [4.05, 0.742, 11.635], [10.307, 3.614, 11.333], [9.174, 8.972, 11.397], [9.948, 10.167, 6.068], [8.339, 5.241, 7.403], [8.464, 3.611, 5.385], [7.209, 1.798, 8.893], [7.658, 9.589, 11.31], [9.454, 0.068, 15.249], [3.8, 1.402, 13.129], [4.161, 2.634, 6.57], [5.199, 0.071, 7.718], [8.218, 5.172, 5.784], [0.951, 0.298, 6.065], [2.693, 2.35, 5.898], [10.4, 7.28, 5.785], [2.547, 5.174, 7.328], [3.906, 0.121, 8.697], [9.944, 8.82, 9.958], [8.208, 7.57, 8.685], [5.4, 6.366, 7.251], [3.919, 6.022, 5.201], [6.625, 0.3, 8.426], [1.715, 1.569, 8.227], [2.89, 1.374, 10.667], [4.995, 1.237, 6.592], [9.597, 8.398, 8.416], [3.162, 4.442, 8.656], [3.12, 7.67, 7.129], [1.366, 6.71, 5.384], [9.964, 7.026, 13.485], [9.963, 2.236, 13.757], [1.85, 9.745, 23.795], [1.851, 6.247, 23.799], [0.868, 4.456, 18.17], [6.727, 6.462, 18.467], [1.848, 2.744, 23.795], [8.722, 8.658, 16.372], [0.065, 6.353, 19.932], [3.975, 0.664, 19.442], [5.476, 9.828, 20.145], [7.848, 1.122, 19.521], [3.954, 10.398, 17.598], [2.887, 9.625, 19.956], [4.255, 4.497, 21.786], [5.624, 3.054, 20.138], [9.505, 4.502, 21.784], [3.001, 7.995, 23.371], [2.854, 6.01, 19.497], [0.129, 9.819, 20.148], [9.508, 7.994, 21.786], [0.748, 3.56, 15.601], [2.997, 0.995, 23.368], [6.776, 0.997, 21.982], [4.183, 4.451, 19.685], [0.415, 9.745, 22.266], [5.666, 6.246, 22.27], [3.838, 7.913, 19.646], [9.612, 8.206, 19.592], [9.502, 1.001, 21.783], [1.53, 4.497, 21.981], [9.541, 9.749, 23.734], [9.539, 2.749, 23.735], [7.898, 4.9, 19.121], [9.543, 6.246, 23.741], [5.258, 3.433, 15.176], [10.209, 7.708, 17.717], [1.326, 6.474, 17.943], [9.856, 4.386, 19.551], [6.78, 4.498, 21.98], [3.191, 2.714, 18.855], [5.414, 4.618, 17.851], [5.381, 6.165, 20.122], [4.251, 0.996, 21.785], [7.102, 6.246, 23.798], [4.292, 9.748, 23.743], [8.94, 9.836, 18.174], [7.058, 2.843, 18.578], [8.247, 0.997, 23.367], [5.349, 8.031, 18.273], [4.292, 6.244, 23.739], [8.251, 7.996, 23.369], [1.535, 7.996, 21.979], [2.998, 4.494, 23.369], [7.099, 2.748, 23.796], [6.782, 7.995, 21.981], [5.662, 2.748, 22.269], [7.101, 9.745, 23.796], [9.848, 1.053, 19.383], [1.17, 6.408, 15.953], [5.663, 9.745, 22.27], [0.255, 2.697, 20.207], [6.777, 9.754, 16.602], [0.412, 2.747, 22.266], [5.59, 1.095, 11.258], [8.249, 4.497, 23.369], [1.526, 0.996, 21.979], [1.936, 2.773, 17.216], [0.414, 6.248, 22.27], [7.265, 2.357, 16.606], [6.864, 9.94, 18.651], [4.257, 8.002, 21.788], [4.289, 2.746, 23.738], [6.087, 3.012, 13.141], [1.004, 7.551, 13.303], [10.198, 5.352, 13.699], [0.517, 1.44, 17.602], [1.509, 0.286, 14.017], [7.931, 4.039, 13.264], [2.734, 7.862, 17.831], [4.867, 6.444, 15.747], [1.611, 5.018, 15.063], [9.558, 3.8, 12.906], [4.034, 10.073, 14.889], [4.245, 8.453, 16.397], [9.367, 2.193, 16.106], [5.36, 1.112, 16.208], [2.972, 4.505, 16.331], [9.102, 2.892, 18.312], [3.008, 1.777, 15.711], [10.28, 0.455, 13.737], [7.652, 8.023, 19.465], [5.743, 1.26, 18.331], [4.736, 4.787, 16.12], [7.381, 1.202, 13.002]]}, "structure_after_r2SCAN": {"cell_angstrom": [10.5, 10.5, 29.0], "elements": "O Si O Si O O O Si Si Si Si O O O O O O O Si O O O O O O O O Si Si O O O Si Si Si Si O O O O O Si O Si Si O O Si O O O Si Si Si O O Si O O O O O O O O O O Si Si O O Si O O O O Hf O Hf O Hf O O O O O O O Hf O O O O Hf O Hf Hf Hf Hf Hf O O O O O O O O Hf Hf O O O O O O O O Hf Hf O O Hf O Hf O O Hf O Hf O Hf O O Hf O Hf O Hf Hf O Hf O O Dy O O O O O O O Ge Ge O Dy Dy Dy O O O Ge O O Ge O", "tags": "1110001101110111100011001101110100101100111100011110000000010000010000011221121111111212211212212211222212111121112221121222222221121121221211221111111111111111111111", "positions_angstrom": [[9.283, 7.581, 12.094], [3.202, 0.914, 14.357], [6.188, 3.025, 9.168], [8.991, 2.382, 6.304], [5.299, 9.043, 7.203], [9.316, 6.219, 5.218], [10.179, 10.158, 12.2], [7.307, 0.702, 11.49], [4.609, 7.704, 7.786], [2.111, 6.598, 12.334], [5.827, 4.424, 9.953], [2.132, 9.573, 9.881], [9.418, 9.768, 7.566], [2.655, 5.442, 13.396], [7.074, 5.441, 9.698], [4.108, 9.756, 11.527], [4.4, 5.102, 9.437], [3.86, 3.095, 8.092], [1.38, 1.75, 6.663], [6.755, 5.609, 5.211], [3.193, 7.448, 11.531], [4.376, 7.988, 9.376], [10.026, 8.776, 5.217], [5.055, 3.831, 5.952], [5.588, 4.183, 11.494], [8.045, 1.514, 10.26], [8.08, 2.36, 7.658], [3.42, 8.683, 10.507], [0.522, 4.836, 10.297], [1.158, 6.0, 11.19], [10.437, 7.407, 7.416], [7.91, 7.321, 16.693], [5.292, 5.45, 5.884], [2.692, 6.386, 6.235], [2.519, 0.606, 9.311], [8.342, 5.941, 8.844], [9.546, 7.924, 14.622], [9.779, 5.489, 9.488], [0.071, 2.704, 6.577], [8.96, 0.892, 5.6], [1.785, 4.202, 9.502], [4.17, 0.866, 11.571], [10.398, 3.703, 11.296], [9.292, 9.042, 11.371], [9.948, 10.167, 6.068], [8.339, 5.241, 7.403], [8.464, 3.611, 5.385], [7.216, 1.799, 8.884], [7.774, 9.645, 11.312], [9.734, 0.211, 15.157], [3.964, 1.605, 13.031], [4.161, 2.634, 6.57], [5.199, 0.071, 7.718], [8.218, 5.172, 5.784], [0.951, 0.298, 6.065], [2.693, 2.35, 5.898], [10.4, 7.28, 5.785], [2.547, 5.174, 7.328], [3.906, 0.121, 8.697], [10.01, 8.848, 9.919], [8.208, 7.57, 8.685], [5.4, 6.366, 7.251], [3.919, 6.022, 5.201], [6.625, 0.3, 8.426], [1.715, 1.569, 8.227], [2.986, 1.477, 10.62], [4.995, 1.237, 6.592], [9.597, 8.398, 8.416], [3.162, 4.442, 8.656], [3.12, 7.67, 7.129], [1.366, 6.71, 5.384], [10.148, 7.118, 13.402], [10.199, 2.343, 13.662], [2.174, 10.01, 23.604], [2.176, 6.512, 23.609], [1.168, 4.704, 18.002], [7.046, 6.701, 18.308], [2.173, 3.009, 23.605], [9.022, 8.871, 16.236], [0.385, 6.611, 19.744], [4.277, 0.898, 19.283], [5.776, 10.046, 19.963], [8.135, 1.372, 19.349], [4.292, 10.594, 17.451], [3.192, 9.859, 19.784], [4.58, 4.762, 21.595], [5.944, 3.312, 19.963], [9.829, 4.767, 21.594], [3.325, 8.26, 23.18], [3.174, 6.247, 19.307], [0.438, 10.072, 19.968], [9.833, 8.259, 21.596], [0.986, 3.721, 15.494], [3.322, 1.26, 23.178], [7.1, 1.262, 21.792], [4.491, 4.696, 19.511], [0.739, 10.01, 22.075], [5.99, 6.511, 22.08], [4.164, 8.162, 19.453], [9.924, 8.46, 19.419], [9.826, 1.266, 21.592], [1.854, 4.762, 21.79], [9.866, 10.014, 23.543], [9.864, 3.014, 23.545], [8.211, 5.143, 18.942], [9.867, 6.511, 23.551], [5.479, 3.568, 15.104], [10.528, 7.966, 17.539], [1.642, 6.726, 17.763], [10.162, 4.639, 19.373], [7.104, 4.763, 21.789], [3.489, 2.932, 18.718], [5.712, 4.847, 17.686], [5.687, 6.418, 19.941], [4.576, 1.261, 21.595], [7.427, 6.511, 23.608], [4.617, 10.012, 23.553], [9.222, 10.079, 18.028], [7.359, 3.086, 18.396], [8.571, 1.262, 23.177], [5.677, 8.259, 18.091], [4.617, 6.509, 23.548], [8.576, 8.261, 23.179], [1.859, 8.261, 21.789], [3.322, 4.759, 23.179], [7.423, 3.013, 23.606], [7.107, 8.26, 21.791], [5.986, 3.013, 22.079], [7.425, 10.01, 23.606], [10.128, 1.301, 19.242], [1.45, 6.581, 15.787], [5.987, 10.01, 22.08], [0.566, 2.954, 20.024], [7.046, 9.979, 16.437], [0.737, 3.012, 22.076], [5.721, 1.152, 11.199], [8.574, 4.762, 23.178], [1.851, 1.261, 21.788], [2.193, 2.983, 17.121], [0.739, 6.512, 22.079], [7.561, 2.55, 16.45], [7.154, 10.183, 18.468], [4.582, 8.267, 21.598], [4.613, 3.011, 23.547], [6.253, 3.1, 13.095], [1.183, 7.621, 13.178], [10.351, 5.462, 13.608], [0.792, 1.637, 17.471], [1.751, 0.4, 13.882], [8.089, 4.115, 13.27], [3.08, 8.08, 17.622], [5.162, 6.617, 15.538], [1.875, 5.15, 14.961], [9.71, 3.908, 12.877], [4.299, 10.298, 14.761], [4.62, 8.655, 16.204], [9.652, 2.343, 15.983], [5.623, 1.321, 16.068], [3.244, 4.7, 16.208], [9.404, 3.133, 18.152], [3.207, 1.956, 15.61], [10.522, 0.566, 13.626], [7.972, 8.25, 19.296], [6.032, 1.508, 18.176], [5.009, 4.986, 15.978], [7.518, 1.279, 12.961]]}, "notes_on_the_results": {"known_limit": "Where our DFT code holds a lanthanide's 4f shell in the core, it uses pslibrary's PAW files with an added f projector. That projector was set by agreement with VASP, so a repeat in VASP isn't wholly independent. "}, "run_times": ["melt and quench of 2 cells with the learned potential PET-MAD, 64 runs (166 atoms): 1,964 to 5,375 s each on 4 vCPUs (AMD EPYC, Intel Xeon).", "r²SCAN relaxation in our DFT code, 128 runs (166 atoms): 105 to 1,311 s each on 16 vCPUs (AMD EPYC, Intel Xeon).", "HSE06 single point in our DFT code, 4 runs (166 atoms): 472 to 553 s each on 16 vCPUs (AMD EPYC)."]}